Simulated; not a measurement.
{"formula": "LaV2Al20", "space_group": "Fd-3m", "property": "the elastic constants, and the bulk, shear and Young's moduli, in HSE06", "method": {"name": "small strains in HSE06, starting from the crystal as relaxed in HSE06", "program": "dft", "run_in": "HSE06", "as_run": ["The DFT code strained the relaxed crystal in HSE06. Its stresses are corrected for a coarse k-mesh by runs of r²SCAN. r²SCAN has next to no gap there, so a second coarse mesh checks that correction."], "in_general": "The crystal is relaxed in HSE06, with D3 dispersion if its ground state is in HSE06+D3 or has layers, chains or molecules, and strained slightly along each independent direction, in its magnetic order. Each cell's atoms are relaxed on a coarse k-mesh, and r²SCAN's change of stress on a fine one corrects for that, except in magnetic, correlated or nearly gapless insulators. The moduli are Hill's means at 0 K. The DFT code relaxes the crystal and each strained cell's atoms, and gives the stresses. Our own scripts combine them and fit the constants.", "caveats": ["Those differ slightly, which adds to the error of any difference between the runs, and can by itself fail a check."]}, "values": {"bulk_modulus_in_HSE06_in_GPa": 96, "shear_modulus_in_HSE06_in_GPa": 64, "Young's_modulus_in_HSE06_in_GPa": 156}, "structure": {"origin_choice": 2, "cell": {"a": 14.514}, "sites": [["La", "8a", 0.125, 0.125, 0.125], ["V", "16d", 0.5, 0.5, 0.5], ["Al", "16c", 0, 0, 0], ["Al", "48f", 0.4875, 0.125, 0.125], ["Al", "96g", 0.0585, 0.0585, 0.3262]], "relaxed_in": "HSE06", "starting_structure": "a measured one from the Crystallography Open Database"}, "notes_on_the_results": {"notes": ["The DFT code strained the relaxed crystal in HSE06. Its stresses are corrected for a coarse k-mesh by runs of r²SCAN. r²SCAN has next to no gap there, so a second coarse mesh checks that correction.", "Elastic constants in GPa (atoms relaxed under strains of about 2%): C₁₁ = 176, C₁₂ = 56.1, C₄₄ = 66.2.", "A polycrystal, by Hill's mean: bulk modulus 96.1 GPa, shear modulus 63.6 GPa, Young's modulus 156 GPa, Poisson's ratio 0.23.", "With 16 k-points on the coarse mesh in place of 8, the bulk and shear moduli are 96.0 and 64.5 GPa, and single strains' stiffnesses move by up to 3%.", "Held at HSE06's lattice and not its own, and with its atoms relaxed, r²SCAN gives a bulk modulus of 95.9 GPa and a shear modulus of 66.1 GPa."], "on_the_method": {"caveats": ["With 16 k-points on the coarse mesh in place of 8, the bulk and shear moduli are 96.0 and 64.5 GPa, and single strains' stiffnesses move by up to 3%."]}}, "run_times": {"this_calculation": ["r²SCAN relaxation in a fixed cell for the elastic constants, 3 runs (46 atoms, 6×6×6 k-mesh): from 24 s (3 steps) to 1.7 min (5 steps) on 16 vCPUs (AMD EPYC), summing to 3.5 min.", "HSE06 relaxation in a fixed cell for the elastic constants, 2 runs (46 atoms, 2×2×2 k-mesh): 8.6 min (5 steps) and 9.1 min (4 steps) on 16 vCPUs.", "r²SCAN single point for the elastic constants, 4 runs (46 atoms): from 13 s (2×2×2 k-mesh) to 16 s (16 k-points) on 4 vCPUs (AMD EPYC), summing to 58 s.", "r²SCAN single point for the elastic constants, 2 runs (46 atoms, 6×6×6 k-mesh): 39 to 40 s each on 16 vCPUs (Intel Xeon).", "HSE06 single point for the elastic constants, 2 runs (46 atoms, 16 k-points): 3.3 to 5.8 min each on 32 vCPUs (AMD EPYC).", "Together these used 11 vCPU-hours."]}}